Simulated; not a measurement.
{"property": "core-level binding energies and their shifts (XPS)", "surface": "hydroxylated monoclinic ZrO₂(-111), with 4.5 bridging OH per nm²", "species": "MeCHO (acetaldehyde), adsorbed whole. Its O is bonded to 1 Zr of the surface; 1 of its C is bonded to 1 O of the surface. Within the slab 1 Zr–O bond opened.", "structure_from": "r²SCAN+rVV10 in our DFT code relaxed it, after a search with a learned potential. It's the lowest structure found in which the adsorbate stays whole, and its reactions, which may lead lower, weren't searched for. In that functional it lies at -1.35 eV from the clean slab and the free adsorbate.", "series": ["Core levels after adsorption of aldehydes and ketones on hydroxylated monoclinic ZrO₂(-111), with 4.5 bridging OH per nm², changing the groups on the carbonyl", "Core levels after adsorption of MeCHO on hydroxylated crystalline oxides, changing the oxide"], "slab": "The slab was cut from the bulk crystal, with 3 trilayers, of which the lowest is held. Water was split on it, at places that were sought with the learned potential PET-MAD and ranked in r²SCAN+rVV10. Its back has the same ending, which is held too. Here its cell has 16 H, 79 O, 36 Zr and 2 C in all, on 1.33 nm², which makes 0.75 of the added species per nm². Every OH bridges two Zr, whereas half of those on the like face of HfO₂ are terminal, so the two differ in their sites as well as their cation.", "definition": "A binding energy is the energy that takes one electron out of that atom's core shell, with the other electrons relaxed and the nuclei held, as in the main line of an X-ray photoelectron spectrum (XPS). It counts from the clean face's vacuum level, with the substrate's own lines held where they are on the clean face, as spectra are aligned in practice. A measured spectrum counts from the sample's Fermi level, and so lies several eV lower, so it's the distances between the lines here, the substrate's included, that compare with one. A shift is this line less the other, so that a positive one is a higher binding energy. Its initial-state part is the change in the depth of the shell's Kohn–Sham level without a hole, and its final-state part is the rest, which is negative where the hole is better screened. Satellites, multiplets and vibrations are left out.", "method": "Plane-wave PAW DFT in VASP 6.6.1, in r²SCAN, HSE06 and PBEsol, all on that one structure, with a cutoff of 450 eV, real-space projectors, Gaussian smearing of 0.05 eV, the Γ point, and the Coulomb kernel cut off across the vacuum. The PAW files are H, O, Zr_sv and C. Each energy is the difference of two self-consistent total energies, with and without the hole (ΔSCF). The hole is spherical and has no spin, and the rest of the core is frozen. The runs have no spin. The electron leaves the slab. Our own classical correction turns the thin slab, with a hole in every cell, into a thick solid with one hole. It treats the hole as a charge in a layered dielectric (after Komsa and Pasquarello, Phys. Rev. Lett. 110, 095505, 2013), whose permittivity is the slab's own answer to a field in r²SCAN. With a hole the bands' fillings are held, with few or no empty bands, so VASP's warnings of too few bands and of their order are expected. The energy is minimised until a step gains under 3 meV, or for at most 16 steps (twice, if those still gain over 30), in PBEsol from the ground state's orbitals, and then in each other functional from the last one's. That aims at the state which grows out of the ground state, though where the hole pulls an empty level down, electrons can drift into it. Charges are Bader's, from critic2, and count the hole's own. They're only a rough guide to a shift, since a hole makes its atom's basin swell, and the border between two atoms of one element moves easily. So a species' gain of Bader electrons overstates what the hole draws from the slab, most of all where its atom is bonded to the surface. A bond here is a distance within about 0.4 Å of the sum of two covalent radii.", "scale": "The calculation gives only differences, so each functional is made to match one measured line of each element, which no shift depends on: O 1s at 539.9 eV in H2O gas (as given by Ozaki et al., 2016); C 1s at 290.84 eV in CH4 gas (as given by Wang and Chong, 2025); Zr 3d5/2 at 178.8 eV from the Fermi level in zirconium (as given by the X-Ray Data Booklet), with HSE06 made to match r²SCAN on ZrCl4 gas instead. ", "known_errors": "Our lab check was on OH, water and small molecules on oxides, half of them on TiO₂. r²SCAN missed 14 measured shifts between two lines of one element in one sample by 0.30 eV on average, or 11% of their mean size (HSE06 by 0.31 eV and PBEsol by 0.29 eV), and by 1.1 at most, and had the right sign in 14 of the 14 of 0.2 eV or more. It missed 4 distances between lines of unlike elements by 0.34 eV on average, or 0.16% (HSE06 by 0.26 eV and PBEsol by 0.53 eV), and by 0.5 at most. That met our own marks. It had no case like this one, with such a species on this sort of substrate, so these values' errors may be larger. A transition metal's own line in a compound is less sure: r²SCAN missed 6 measured shifts of Ti, Cr, Fe and Co between gases by 0.45 eV on average, or 18% (HSE06 by 0.30 eV). The scale of Zr is set in a metallic crystal, and carries over to other materials less well. On such scales r²SCAN's binding energies of gases were off from measurements by -0.1 to +0.1 eV for Sn, -1.2 to -0.3 eV for Ti, -1.1 to -0.3 eV for Cr, +0.3 to +0.4 eV for Fe and +0.2 to +0.9 eV for Co (at most 0.3%), and no other element was tested. A distance between such a line and another element's has that error too, and shifts between like compounds should be surer. On the molecules by which we chose the PAW files, r²SCAN's shifts differed on average from those of all-electron PySCF, whose whole core relaxes, by 0.03 eV for O (2%; 8 molecules; 0.05 eV in the final-state part alone), 0.05 eV for C (1%; 10 molecules; 0.03 eV in the final-state part alone) and 0.05 eV for Zr (2%; 4 molecules; 0.05 eV in the final-state part alone). In tests on a few insulators and semiconductors, a line moved by 0.03 eV on average and 0.16 at most with the holes twice as far apart, at the same coverage (21 holes, in PBEsol); by 0.03 eV on average and 0.10 at most with a thicker slab (9 holes, in PBEsol); by 0.01 eV on average and 0.08 at most with a finer k-mesh (15 holes, in PBEsol); by 0.03 eV on average and 0.13 at most with a cutoff of 600 eV and exact projectors (9 holes, in r²SCAN). Between our thin slabs of one compound, the distance of the substrate's own lines from each other varies by up to about 0.4 eV (0.7 in SrTiO₃). No shift of a surface species from a free molecule was checked against measurements, and such a one also has the error of the face's vacuum level. The lines are for this coverage, and include the field of the species in the other cells. In three PBEsol tests outside metals, a quarter of the coverage moved a line by 0.14 to 0.37 eV, or 14 to 27% of the species' change to the vacuum level. A line also depends on its structure: bonds 0.02 Å shorter moved one molecule's Hf 4f by 0.22 eV.", "substrate": {"about": "Its own lines are of a hole on one atom near the clean slab's middle, which is only 5 Å under its outermost atoms, moved by their initial-state shifts to the mean of that element's atoms there.", "binding_energy_eV": {"Zr 3d5/2": {"r²SCAN": 186.1, "HSE06": 186.12, "PBEsol": 185.78}, "O 1s": {"r²SCAN": 534.66, "HSE06": 534.63, "PBEsol": 534.83}}, "standard_deviation_of_those_atoms'_levels_in_r²SCAN_eV": {"Zr": 0.05, "O": 0.22}, "electronic_permittivity_in_the_slab's_middle_in_r²SCAN": 4.9, "change_of_the_vacuum_level_from_the_clean_face's_in_r²SCAN_eV": -0.19}, "lines": [{"line": "O 1s", "atom": "O1", "which_is": "O in MeCHO, bonded to C, and to Zr of the surface", "atoms_like_it_with_itself": 1, "bond_lengths_ang": {"C": [1.36], "surface Zr": [2.06]}, "height_over_the_clean_face's_outermost_heavy_atom_ang": 0.4, "binding_energy_eV": {"r²SCAN": 535.46, "HSE06": 535.42, "PBEsol": 535.56}, "shifts": [{"from": "the substrate's own line", "eV": {"r²SCAN": 0.8, "HSE06": 0.78, "PBEsol": 0.73}, "initial-state_part_in_r²SCAN_eV": -0.09, "final-state_part_in_r²SCAN_eV": 0.89}, {"from": "free MeCHO's O bonded to C", "eV": {"r²SCAN": -3.0, "HSE06": -3.04, "PBEsol": -3.0}, "initial-state_part_in_r²SCAN_eV": -0.81, "final-state_part_in_r²SCAN_eV": -2.19}], "in_r²SCAN": {"bader_charge_without_and_with_the_hole_e": [-1.27, -0.74], "species'_gain_of_bader_electrons_with_the_hole": 0.31, "correction_for_the_hole's_images_already_included_eV": 2.5}}, {"line": "C 1s", "atom": "C2", "which_is": "C in MeCHO, bonded to H, O and C, and to O of the surface", "atoms_like_it_with_itself": 1, "bond_lengths_ang": {"H": [1.1], "O": [1.36], "C": [1.51], "surface O": [1.49]}, "height_over_the_clean_face's_outermost_heavy_atom_ang": 1.3, "binding_energy_eV": {"r²SCAN": 292.5, "HSE06": 292.62, "PBEsol": 292.44}, "shifts": [{"from": "free MeCHO's C bonded to H, O and C", "eV": {"r²SCAN": -1.56, "HSE06": -1.54, "PBEsol": -1.58}, "initial-state_part_in_r²SCAN_eV": 0.36, "final-state_part_in_r²SCAN_eV": -1.92}], "in_r²SCAN": {"bader_charge_without_and_with_the_hole_e": [1.05, -0.05], "species'_gain_of_bader_electrons_with_the_hole": 0.58, "correction_for_the_hole's_images_already_included_eV": 2.65}}, {"line": "C 1s", "atom": "C3", "which_is": "C in MeCHO, bonded to 3 H and C", "atoms_like_it_with_itself": 1, "bond_lengths_ang": {"H": [1.09, 1.09, 1.09], "C": [1.51]}, "height_over_the_clean_face's_outermost_heavy_atom_ang": 2.7, "binding_energy_eV": {"r²SCAN": 289.9, "HSE06": 289.93, "PBEsol": 289.9}, "shifts": [{"from": "free MeCHO's C bonded to 3 H and C", "eV": {"r²SCAN": -1.58, "HSE06": -1.57, "PBEsol": -1.58}, "initial-state_part_in_r²SCAN_eV": -0.38, "final-state_part_in_r²SCAN_eV": -1.2}], "in_r²SCAN": {"bader_charge_without_and_with_the_hole_e": [0.04, -1.11], "species'_gain_of_bader_electrons_with_the_hole": 0.19, "correction_for_the_hole's_images_already_included_eV": 2.9}}, {"line": "Zr 3d5/2", "atom": "Zr4", "which_is": "surface Zr bonded to 6 O, and to O of the species", "atoms_like_it_with_itself": 1, "bond_lengths_ang": {"O": [2.09, 2.13, 2.17, 2.21, 2.21, 2.36], "species O": [2.06]}, "height_over_the_clean_face's_outermost_heavy_atom_ang": -1.6, "binding_energy_eV": {"r²SCAN": 186.06, "HSE06": 186.08, "PBEsol": 185.74}, "shifts": [{"from": "the substrate's own line", "eV": {"r²SCAN": -0.05, "HSE06": -0.04, "PBEsol": -0.04}, "initial-state_part_in_r²SCAN_eV": -0.15, "final-state_part_in_r²SCAN_eV": 0.1}], "in_r²SCAN": {"bader_charge_without_and_with_the_hole_e": [2.66, 2.7], "correction_for_the_hole's_images_already_included_eV": 2.26}}, {"line": "O 1s", "atom": "O5", "which_is": "surface O bonded to H and Zr, and to C of the species", "atoms_like_it_with_itself": 1, "bond_lengths_ang": {"H": [0.97], "Zr": [2.32], "species C": [1.49]}, "height_over_the_clean_face's_outermost_heavy_atom_ang": 0.8, "binding_energy_eV": {"r²SCAN": 537.77, "HSE06": 537.79, "PBEsol": 537.78}, "shifts": [{"from": "the substrate's own line", "eV": {"r²SCAN": 3.11, "HSE06": 3.16, "PBEsol": 2.95}, "initial-state_part_in_r²SCAN_eV": 1.76, "final-state_part_in_r²SCAN_eV": 1.35}], "in_r²SCAN": {"bader_charge_without_and_with_the_hole_e": [-1.21, -0.78], "correction_for_the_hole's_images_already_included_eV": 2.55}}], "agreement_of_the_functionals": {"shifts_whose_sign_they_agree_on": 5, "shifts_whose_sign_they_disagree_on": 0, "other_shifts_within_0.1_eV_of_zero_in_one_or_more": 1, "their_mean_span": "0.06 eV, or 4% of the shifts' mean size"}, "clean_face's_top_atoms'_binding_energies_in_r²SCAN_eV": ["O bonded to H and 2 Zr, 0.0 Å deep: 535.68", "O bonded to H and 2 Zr, 0.3 Å deep: 536.22", "Zr bonded to 7 O, 1.2 Å deep: 186.55", "O bonded to 3 Zr, 1.2 Å deep: 534.07", "Zr bonded to 6 O, 1.7 Å deep: 185.88", "O bonded to 4 Zr, 2.6 Å deep: 534.58", "Zr bonded to 7 O, 2.0 Å deep: 186.24", "O bonded to 3 Zr, 1.8 Å deep: 534.34", "O bonded to 3 Zr, 2.8 Å deep: 534.17"], "structure": {"about": "In Å, with z along the outward normal. The atoms with lines are numbered, and the rest of the species and the slab's nearest atoms follow.", "cell_ang": [[11.97, 0.0, 0.0], [-4.981, 11.115, 0.0], [0.0, 0.0, 24.0]], "atoms": ["O1 0.00 0.00 0.00", "C2 1.03 0.18 0.86", "C3 0.55 0.56 2.24", "Zr4 -0.05 -0.18 -2.05", "O5 1.94 1.25 0.39", "H -0.06 1.46 2.18", "H 1.39 0.73 2.92", "H -0.07 -0.25 2.64", "H 1.71 -0.68 0.88", "H 1.47 2.10 0.44", "O -2.04 -0.78 -1.79", "O 0.32 -2.16 -2.75", "O -1.19 1.66 -2.10", "O 1.19 1.42 -2.93", "O 2.06 -0.64 -1.58", "Zr 2.96 1.35 -1.69", "O -0.47 -0.22 -4.37", "O 1.85 3.26 -1.30", "H -1.21 -2.64 -0.19", "O 4.65 0.32 -0.71", "H 5.14 0.87 -0.10", "Zr -3.19 1.04 -2.08", "Zr 0.64 -2.05 -4.86", "Zr 0.05 3.27 -2.39", "Zr 2.47 -2.62 -2.06", "Zr 0.84 1.33 -5.16", "O 1.98 -0.49 -5.00", "O 4.39 2.98 -1.60"]}, "run_times": ["the ground state of a slab in VASP, in PBEsol and then r²SCAN and then HSE06, with its answer to a field (133 atoms): 2,349 s on 16 vCPUs (AMD EPYC).", "a core hole of a slab in VASP, in PBEsol and then r²SCAN and then HSE06, 5 runs (133 atoms): 1,626 to 2,438 s each on 16 vCPUs (AMD EPYC, Intel Xeon)."]}